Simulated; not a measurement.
{"formula": "Ta6Zn7", "space_group": "R-3m", "property": "Bader charges", "method": {"name": "r²SCAN, with Bader's analysis of the density", "program": "our DFT code", "known_error": "In our tests on over 100 crystals, our DFT code's and VASP's mean charges of an element differed by 0.01 e in the median, and by about 0.3 e at most, in perchlorates, where our DFT code's match a calculation with all the electrons."}, "notes": ["Sites are numbered by element in the order of the structure's list, and are given only where an element's atoms differ by 0.05 e or more.", "A Bader charge is not an oxidation state: in a salt it's usually smaller, and in an alloy it also counts how the atoms share the space.", "Our own script averages the atoms' charges, and gives any maximum of the density on a bond between two like atoms of a non-metal or metalloid to those atoms.", "Electrons between the atoms, as in an electride, count as an atom's unless the density has a maximum there.", "The values leave out spin–orbit coupling."], "values": {"mean_charges_e": {"Ta": 0.49, "Zn": -0.42}, "charges_of_unlike_sites_e": {"Ta1": 0.46, "Ta2": 0.64, "Ta3": 0.37, "Zn1": -0.27, "Zn2": -0.44}, "mean_basin_volumes_Å3": {"Ta": 17.1, "Zn": 13.7}}, "structure": {"cell": {"a": 5.016, "c": 27.309}, "sites": [["Ta", "6c", 0, 0, 0.1648], ["Ta", "6c", 0, 0, 0.3506], ["Ta", "6c", 0, 0, 0.4544], ["Zn", "3a", 0, 0, 0], ["Zn", "18h", 0.1641, 0.8359, 0.7419]], "relaxed_in": "r²SCAN", "starting_structure": "a calculated one from the Materials Project"}, "ground_state": {"method": "r²SCAN", "program": "our DFT code", "energy_above_hull_meV_per_atom": 0, "magnetic_order": "none"}, "run_times": {"this_property": ["Our DFT code, r²SCAN single point with Bader charges (13 atoms, 500 k-points): 55 s on 4 vCPUs (AMD EPYC)."]}}